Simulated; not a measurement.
{"subject": "A step of wet etching: the Si–H bond of Si(SiH₃)₂(OH)–H, attacked in water by water, helped by NH₃, with 3 further water molecules", "context": "The cluster is a free molecule that stands for one site of silicon, with no lattice to hold it. The etchant is met in ammonia and the SC-1 clean. Clusters and etchants are crossed systematically, so this needn't be a workable etch, and one step's rate isn't a film's etch rate.", "cluster_smiles": "O[Si:1]([SiH3])([SiH3])[H:2]", "etchant_smiles": "[OH2:3].N", "numbered_atoms": "1 is the centre, 2 leaves it, and 3 or an atom like it attacks. Protons on N, O, S and halogens are free to move, so the names are of the starting forms.", "total_charge": 0, "method": {"search": "A learned potential (OrbMol-v2), with a correction for the solvent that we fitted to DFT, searched at random for the complexes, intermediates and saddles, with protons passing directly or by way of the other molecules. It kept only paths on which the named etchant breaks the named bond, though a water may bind the centre too, and which leave the cluster's other bonds whole. So an attack by another of the molecules, on another bond or on a capping group may be faster. Most of that search ran on a quicker network that we taught to copy the potential, which then refined the lowest. All structures are closed shells, so no path by way of radicals, or of the solid's own electrons and holes, was searched.", "structures_and_vibrations": "B3LYP-D4 in PySCF, in a C-PCM continuum of water with SMD's radii (but at least 2 Å for metals), then converged the lowest candidates, followed each saddle downhill to both its ends by relaxations in short steps, and gave the vibrations, by differences of its forces. Its basis is def2-SVP on H to F, and def2-TZVP on heavier atoms without the main groups' f functions, with diffuse functions on N, chalcogens and halogens. Every structure, vibration and energy here is from DFT or beyond. ", "energies": "Final energies are single points by PySCF, in the def2-TZVPD basis with density fitting, in SMD's continuum of water at 25 °C, with SMD18's radii for Br and I and at least 2 Å for each metal. Elements past Kr have def2's scalar-relativistic core potentials, and there is no other relativity, no spin–orbit coupling and no counterpoise correction. The second continuum is C-PCM, with 1.2 times the van der Waals radii (1.32 Å for H, and at least 2.4 Å for metals) and no surface tensions. The values in a vacuum are on the same structures. There most ions with two or more negative charges don't bind their last electrons, which only the basis holds in. CCSD(T) is a composite estimate of its basis limit in a vacuum, with ωB97M-V's solvation energy added: Hartree–Fock in quadruple zeta, MP2's correlation extrapolated from triple and quadruple zeta (both by PySCF), and Psi4's DLPNO-CCSD(T) less its local MP2 in triple zeta, with its normal cut-offs, but for a tight one on pairs and looser ones on triples. The bases are jun-cc-pV(n+d)Z for H, B to F and Al to Cl, cc-pwCVnZ for the d block, and aug-cc-pwCVnZ less its highest diffuse shell for the heavier p block, with core potentials from Cu on. The d block's outer cores and the heavier p block's d shells are correlated, and other cores are frozen. On 14 small reactions of ours, the local approximation was 0.014 eV (0.6% of their mean size) from canonical CCSD(T) on average, and at most 0.04 eV (3%), and bound every complex a little too weakly.", "charges_and_bond_orders": "Charges, Wiberg's bond orders (both in intrinsic atomic orbitals) and frontier levels are ωB97M-V's in SMD. Atoms are numbered by their lines in that point's own structure, and angles are in degrees.", "free_energies": "A free energy adds to each method's energy the zero-point and thermal terms of a rigid rotor and harmonic oscillator, with Grimme's free-rotor entropy for soft modes, at 1 mol/L. Each state is the lowest arrangement that was found for it, with no symmetry number or entropy of conformers, so values are for one bond. Changes of conformer and of hydrogen bonds, the moves of protons away from an intermediate's centre or within the reactants' and products' complexes, and a metal's uptake of water are all taken to be fast.", "barriers_and_rates": "The barrier is the largest rise in free energy along the path, from the separate reactants, their complex, or any intermediate that is reached before that rise's top. B3LYP-D4, with estimated thermal terms, judges which minima off the path are so reached. But where such a minimum seemed deep enough to raise the barrier, and its way in lay within about 30 kJ/mol of that top, ωB97M-V at 25 °C settles it for all methods. Every method's barrier is along the path that is lowest by ωB97M-V, which needn't be its own lowest. Rates are Eyring's, with no tunnelling or recrossing. The continuum is that of pure water at 25 °C at every temperature, which is a rough stand-in for a hot or concentrated bath, and its own entropy is counted in the energy. Bringing molecules together costs a gas's entropy here, so a barrier from the separate reactants probably grows too fast with temperature, by roughly 15 kJ/mol in 100 K, and these rates give no reliable activation energy."}, "known_errors": "These calculations missed their check against measurements, in every method. On 31 measured rates of molecules in water, ωB97M-V's barriers are 13 kJ/mol (17%) off on average, which is over a hundredfold in rate. It orders 49 of 53 clearly different pairs of molecules' rates rightly, but its differences are about as far off as the measured ones are large. Against 19 etch rates of Si, Ge and their compounds, each taken as one site's barrier, it's 27 kJ/mol (30%) off, and orders only 16 of 21 clear pairs rightly, so it doesn't predict selectivities. Its 22 activation energies are 30 kJ/mol (51%) too low on average. No molecule tested an oxidation, fluoride's attack on Si, or any bond of Si or Ge but Si–O, and nothing tested HfO₂, ZrO₂, a low-k film or any III–V compound but AlN. For Si–Si and Si–H bonds, ωB97M-V's barriers are 4 kJ/mol (5%) off on average against five etch rates of silicon, in baths with no oxidant. Water's own path also runs in such a bath, so a barrier above water's doesn't mean that this etchant slows the step. In our own tests, three new searches in place of the one, with an earlier and less thorough way of following them up, moved 102 barriers by 4 kJ/mol (6%) on average, 13 of them by over 10, and by at most 26. Converging and vibrating the structures again in a triple-zeta basis on every atom moved 21 smaller cases' barriers by 1.2 kJ/mol (1.4%) on average, and by at most 4. The forces leave out the grid's response. Adding it, on a finer grid, moved 34 structures' free energies by 0.3 kJ/mol on average (0.4% of a typical barrier), and by at most 3.", "separate_reactants": {"about": "The zero of every level is the cluster alone at 1 mol/L, and the etchant together with its waters at 1 mol/L, each in the continuum.", "cluster": {"centre": "Si2", "centre's_charge": 0.7, "centre's_neighbours": [{"atoms": "Si2–H6", "group": "H, which leaves", "length_ang": 1.486, "bond_order": 0.93, "charge": -0.14}, {"atoms": "Si2–O1", "group": "OH", "length_ang": 1.676, "bond_order": 0.74, "charge": -0.91, "hydrogen_bonds_accepted": 0, "angle_from_the_leaving_atom": 104}, {"atoms": "Si2–Si3", "group": "SiH₃", "length_ang": 2.355, "bond_order": 0.96, "charge": 0.35, "angle_from_the_leaving_atom": 110}, {"atoms": "Si2–Si4", "group": "SiH₃", "length_ang": 2.355, "bond_order": 0.96, "charge": 0.35, "angle_from_the_leaving_atom": 109}], "highest_filled_eV": -9.28, "lowest_empty_eV": 0.769}, "etchant_with_its_waters": {"molecules": "NH₃ + 4 H₂O", "highest_filled_eV": -10.638, "imaginary_modes_counted_as_real_per_cm": ["34i"]}}, "mechanism": "associative: the centre takes a new group, and the bond breaks afterwards", "lowest_path_found": [{"point": "the reactants' complex", "molecules": "Si₃H₇O⁻ + NH₄⁺ + 4 H₂O", "free_energy_at_25_C_kJ_per_mol": {"ωB97M-V": 19.6, "PBE0-D3(BJ)": 8.4, "r²SCAN-D4": 4.7, "LC-ωPBE-D3(BJ)": 16.1, "CCSD(T)": 21.9, "ωB97M-V in C-PCM": 19.8}, "energy_without_thermal_terms_by_ωB97M-V_kJ_per_mol": -43.0, "centre": "Si2", "centre's_charge": 0.72, "centre's_neighbours": [{"atoms": "Si2–H5", "group": "H, which leaves", "length_ang": 1.501, "bond_order": 0.88, "charge": -0.18}, {"atoms": "Si2–O1", "group": "O", "length_ang": 1.621, "bond_order": 0.88, "charge": -1.02, "hydrogen_bonds_accepted": 3, "angle_from_the_leaving_atom": 112}, {"atoms": "Si2–Si3", "group": "SiH₃", "length_ang": 2.361, "bond_order": 0.94, "charge": 0.31, "angle_from_the_leaving_atom": 106}, {"atoms": "Si2–Si4", "group": "SiH₃", "length_ang": 2.362, "bond_order": 0.94, "charge": 0.31, "angle_from_the_leaving_atom": 106}], "imaginary_modes_counted_as_real_per_cm": ["2i"]}, {"point": "saddle 1", "what": "Between the two ends of its descents, Si2–O10 forms and H20 moves from O10 to N7.", "unstable_mode_per_cm": "905i", "that_mode_mostly_changes": ["O10–H20", "N7–H20"], "free_energy_at_25_C_kJ_per_mol": {"ωB97M-V": 46.9, "PBE0-D3(BJ)": 44.9, "r²SCAN-D4": 41.0, "LC-ωPBE-D3(BJ)": 43.7, "CCSD(T)": 58.2, "ωB97M-V in C-PCM": 50.0}, "energy_without_thermal_terms_by_ωB97M-V_kJ_per_mol": -4.6, "centre": "Si2", "centre's_charge": 0.67, "centre's_neighbours": [{"atoms": "Si2–H5", "group": "H, which leaves", "length_ang": 1.477, "bond_order": 0.92, "charge": -0.14}, {"atoms": "Si2–O1", "group": "OH", "length_ang": 1.741, "bond_order": 0.6, "charge": -0.9, "hydrogen_bonds_accepted": 1, "angle_from_the_leaving_atom": 96}, {"atoms": "Si2–Si3", "group": "SiH₃", "length_ang": 2.343, "bond_order": 0.97, "charge": 0.37, "angle_from_the_leaving_atom": 117}, {"atoms": "Si2–Si4", "group": "SiH₃", "length_ang": 2.347, "bond_order": 0.96, "charge": 0.34, "angle_from_the_leaving_atom": 118}, {"atoms": "Si2–O10", "group": "OH", "length_ang": 2.354, "bond_order": 0.2, "charge": -0.82, "hydrogen_bonds_accepted": 2, "angle_from_the_leaving_atom": 76}], "other_changing_bonds": [{"atoms": "N7–H20", "length_ang": 1.258, "bond_order": 0.47}, {"atoms": "O10–H20", "length_ang": 1.249, "bond_order": 0.4}]}, {"point": "intermediate 1", "what": "an adduct", "molecules": "Si₃H₉O₂⁻ + NH₄⁺ + 3 H₂O", "free_energy_at_25_C_kJ_per_mol": {"ωB97M-V": 42.8, "PBE0-D3(BJ)": 42.6, "r²SCAN-D4": 39.7, "LC-ωPBE-D3(BJ)": 40.6, "CCSD(T)": 54.1, "ωB97M-V in C-PCM": 45.6}, "energy_without_thermal_terms_by_ωB97M-V_kJ_per_mol": -22.0, "centre": "Si2", "centre's_charge": 0.72, "centre's_neighbours": [{"atoms": "Si2–H5", "group": "H, which leaves", "length_ang": 1.487, "bond_order": 0.89, "charge": -0.18}, {"atoms": "Si2–O1", "group": "OH", "length_ang": 1.833, "bond_order": 0.49, "charge": -0.91, "hydrogen_bonds_accepted": 1, "angle_from_the_leaving_atom": 87}, {"atoms": "Si2–Si3", "group": "SiH₃", "length_ang": 2.356, "bond_order": 0.94, "charge": 0.33, "angle_from_the_leaving_atom": 120}, {"atoms": "Si2–Si4", "group": "SiH₃", "length_ang": 2.361, "bond_order": 0.94, "charge": 0.3, "angle_from_the_leaving_atom": 122}, {"atoms": "Si2–O10", "group": "OH", "length_ang": 1.914, "bond_order": 0.42, "charge": -0.87, "hydrogen_bonds_accepted": 2, "angle_from_the_leaving_atom": 84}]}, {"point": "held point 1", "what": "No lower saddle was found for this part, in which Si2–H5 breaks. In its place this is the structure relaxed with Si2–H5 held apart, from which DFT falls to the bonded side when it's let go.", "force_left_on_that_bond_eV_per_ang": 0.11, "free_energy_at_25_C_kJ_per_mol": {"ωB97M-V": 72.6, "PBE0-D3(BJ)": 67.1, "r²SCAN-D4": 58.7, "LC-ωPBE-D3(BJ)": 73.2, "CCSD(T)": 88.6, "ωB97M-V in C-PCM": 79.4}, "energy_without_thermal_terms_by_ωB97M-V_kJ_per_mol": 17.9, "centre": "Si2", "centre's_charge": 1.08, "centre's_neighbours": [{"atoms": "Si2–H5", "group": "H, which leaves", "length_ang": 3.016, "bond_order": 0.05, "charge": -0.52}, {"atoms": "Si2–O1", "group": "OH", "length_ang": 1.676, "bond_order": 0.7, "charge": -0.92, "hydrogen_bonds_accepted": 0, "angle_from_the_leaving_atom": 173}, {"atoms": "Si2–Si3", "group": "SiH₃", "length_ang": 2.363, "bond_order": 0.92, "charge": 0.29, "angle_from_the_leaving_atom": 65}, {"atoms": "Si2–Si4", "group": "SiH₃", "length_ang": 2.364, "bond_order": 0.92, "charge": 0.3, "angle_from_the_leaving_atom": 73}, {"atoms": "Si2–O6", "group": "OH", "length_ang": 1.656, "bond_order": 0.76, "charge": -0.89, "hydrogen_bonds_accepted": 1, "angle_from_the_leaving_atom": 83}]}, {"point": "intermediate 2", "what": "an intermediate with the bond broken and a new group on the centre", "molecules": "Si₃H₈O₂ + NH₄⁺ + H⁻ + 3 H₂O", "free_energy_at_25_C_kJ_per_mol": {"ωB97M-V": 64.0, "PBE0-D3(BJ)": 53.0, "r²SCAN-D4": 45.7, "LC-ωPBE-D3(BJ)": 63.3, "CCSD(T)": 77.0, "ωB97M-V in C-PCM": 65.6}, "energy_without_thermal_terms_by_ωB97M-V_kJ_per_mol": 2.8, "centre": "Si2", "centre's_charge": 1.05, "centre's_neighbours": [{"atoms": "Si2–H5", "group": "H, which leaves", "length_ang": 4.443, "bond_order": 0, "charge": -0.55}, {"atoms": "Si2–O1", "group": "OH", "length_ang": 1.661, "bond_order": 0.75, "charge": -0.9, "hydrogen_bonds_accepted": 1, "angle_from_the_leaving_atom": 63}, {"atoms": "Si2–Si3", "group": "SiH₃", "length_ang": 2.349, "bond_order": 0.95, "charge": 0.35, "angle_from_the_leaving_atom": 146}, {"atoms": "Si2–Si4", "group": "SiH₃", "length_ang": 2.36, "bond_order": 0.92, "charge": 0.31, "angle_from_the_leaving_atom": 99}, {"atoms": "Si2–O10", "group": "OH", "length_ang": 1.659, "bond_order": 0.77, "charge": -0.92, "hydrogen_bonds_accepted": 1, "angle_from_the_leaving_atom": 57}]}, {"point": "saddle 2", "what": "Between the two ends of its descents, H22 moves from N7 to H5.", "unstable_mode_per_cm": "1285i", "that_mode_mostly_changes": ["H5–H22", "N7–H22"], "free_energy_at_25_C_kJ_per_mol": {"ωB97M-V": 62.4, "PBE0-D3(BJ)": 50.3, "r²SCAN-D4": 40.3, "LC-ωPBE-D3(BJ)": 61.7, "CCSD(T)": 74.4, "ωB97M-V in C-PCM": 65.1}, "energy_without_thermal_terms_by_ωB97M-V_kJ_per_mol": 13.1, "note": "By ωB97M-V, with the thermal terms, it lies under a neighbouring minimum, and so is no barrier from that side.", "centre": "Si2", "centre's_charge": 1.05, "centre's_neighbours": [{"atoms": "Si2–H5", "group": "H, which leaves", "length_ang": 4.44, "bond_order": 0, "charge": -0.41}, {"atoms": "Si2–O1", "group": "OH", "length_ang": 1.661, "bond_order": 0.75, "charge": -0.9, "hydrogen_bonds_accepted": 1, "angle_from_the_leaving_atom": 61}, {"atoms": "Si2–Si3", "group": "SiH₃", "length_ang": 2.349, "bond_order": 0.95, "charge": 0.35, "angle_from_the_leaving_atom": 145}, {"atoms": "Si2–Si4", "group": "SiH₃", "length_ang": 2.36, "bond_order": 0.92, "charge": 0.31, "angle_from_the_leaving_atom": 100}, {"atoms": "Si2–O10", "group": "OH", "length_ang": 1.656, "bond_order": 0.77, "charge": -0.92, "hydrogen_bonds_accepted": 0, "angle_from_the_leaving_atom": 58}], "other_changing_bonds": [{"atoms": "H5–H22", "length_ang": 1.085, "bond_order": 0.43}, {"atoms": "N7–H22", "length_ang": 1.268, "bond_order": 0.46}]}, {"point": "the products' complex", "molecules": "Si₃H₇O₂⁻ + NH₄⁺ + H₂ + 3 H₂O", "free_energy_at_25_C_kJ_per_mol": {"ωB97M-V": -49.2, "PBE0-D3(BJ)": -48.5, "r²SCAN-D4": -63.6, "LC-ωPBE-D3(BJ)": -47.9, "CCSD(T)": -44.2, "ωB97M-V in C-PCM": -47.2}, "energy_without_thermal_terms_by_ωB97M-V_kJ_per_mol": -92.9, "centre": "Si2", "centre's_charge": 1.1, "centre's_neighbours": [{"atoms": "Si2–H5", "group": "H₂, which leaves", "length_ang": 3.93, "bond_order": 0, "charge": -0.01}, {"atoms": "Si2–O1", "group": "OH", "length_ang": 1.674, "bond_order": 0.72, "charge": -0.94, "hydrogen_bonds_accepted": 0}, {"atoms": "Si2–Si3", "group": "SiH₃", "length_ang": 2.365, "bond_order": 0.9, "charge": 0.29}, {"atoms": "Si2–Si4", "group": "SiH₃", "length_ang": 2.374, "bond_order": 0.88, "charge": 0.24}, {"atoms": "Si2–O6", "group": "O", "length_ang": 1.608, "bond_order": 0.93, "charge": -1.07, "hydrogen_bonds_accepted": 2}]}], "barrier": {"at_25_C_kJ_per_mol": {"ωB97M-V": 72.6, "PBE0-D3(BJ)": 67.1, "r²SCAN-D4": 58.7, "LC-ωPBE-D3(BJ)": 73.2, "CCSD(T)": 88.6, "ωB97M-V in C-PCM": 79.4}, "range_over_the_methods_kJ_per_mol": 29.9, "that_range_as_percent_of_ωB97M-V's_barrier": 41, "by_ωB97M-V_it_runs": "from the separate reactants to held point 1", "its_parts_by_ωB97M-V_kJ_per_mol": {"energy_in_a_vacuum": 26.2, "the_continuum": -8.3, "zero_point_energy": -1.9, "thermal_enthalpy": -2.7, "minus_T_times_entropy": 59.3}, "the_same_rise_by_the_structures'_B3LYP-D4_kJ_per_mol": 83.9}, "rates": [{"celsius": 25, "barrier_by_ωB97M-V_kJ_per_mol": 72.6, "log10_of_the_rate_per_second_with_1_mol_per_L_of_etchant": {"ωB97M-V": 0.1, "PBE0-D3(BJ)": 1.0, "r²SCAN-D4": 2.5, "LC-ωPBE-D3(BJ)": 0.0, "CCSD(T)": -2.7, "ωB97M-V in C-PCM": -1.1}, "log10_of_the_dilute_rate_constant_from_the_separate_reactants_by_ωB97M-V_L_per_mol_s": 0.1}, {"celsius": 80, "barrier_by_ωB97M-V_kJ_per_mol": 83.6, "log10_of_the_rate_per_second_with_1_mol_per_L_of_etchant": {"ωB97M-V": 0.5, "PBE0-D3(BJ)": 1.3, "r²SCAN-D4": 2.5, "LC-ωPBE-D3(BJ)": 0.4, "CCSD(T)": -1.9, "ωB97M-V in C-PCM": -0.5}}], "another_path": {"mechanism": "associative: the centre takes a new group, and the bond breaks afterwards", "points": ["the reactants' complex", "saddle 1", "intermediate 1", {"point": "saddle 3", "what": "Between the two ends of its descents, Si2–H5 breaks and H20 moves from N7 to H5.", "unstable_mode_per_cm": "1227i", "that_mode_mostly_changes": ["N7–H20", "H5–H20"], "free_energy_at_25_C_kJ_per_mol": {"ωB97M-V": 74.7, "PBE0-D3(BJ)": 64.3, "r²SCAN-D4": 55.0, "LC-ωPBE-D3(BJ)": 74.1, "CCSD(T)": 87.1, "ωB97M-V in C-PCM": 76.5}, "energy_without_thermal_terms_by_ωB97M-V_kJ_per_mol": 19.3, "centre": "Si2", "centre's_charge": 0.97, "centre's_neighbours": [{"atoms": "Si2–H5", "group": "H₂, which leaves", "length_ang": 2.026, "bond_order": 0.22, "charge": -0.31}, {"atoms": "Si2–O1", "group": "OH", "length_ang": 1.693, "bond_order": 0.68, "charge": -0.87, "hydrogen_bonds_accepted": 1, "angle_from_the_leaving_atom": 84}, {"atoms": "Si2–Si3", "group": "SiH₃", "length_ang": 2.341, "bond_order": 0.94, "charge": 0.33, "angle_from_the_leaving_atom": 76}, {"atoms": "Si2–Si4", "group": "SiH₃", "length_ang": 2.343, "bond_order": 0.93, "charge": 0.34, "angle_from_the_leaving_atom": 75}, {"atoms": "Si2–O8", "group": "OH", "length_ang": 1.715, "bond_order": 0.63, "charge": -0.89, "hydrogen_bonds_accepted": 1, "angle_from_the_leaving_atom": 176}], "other_changing_bonds": [{"atoms": "H5–H20", "length_ang": 1.023, "bond_order": 0.44}, {"atoms": "N7–H20", "length_ang": 1.32, "bond_order": 0.42}]}, "the products' complex"], "barrier_at_25_C_kJ_per_mol": {"ωB97M-V": 74.7, "PBE0-D3(BJ)": 64.3, "r²SCAN-D4": 55.0, "LC-ωPBE-D3(BJ)": 74.1, "CCSD(T)": 87.1, "ωB97M-V in C-PCM": 76.5}}, "net_reaction": {"about": "That bond's reaction with the neutral reagent, between separate molecules in the continuum with no explicit water, each at 1 mol/L but for water, which is pure. Against eight measured equilibria, ωB97M-V's net reactions are 28 kJ/mol (109%) too favourable for the four in which HF replaces a borate's OH, and 6 (47%) off on average for the rest.", "smiles": "O + O[SiH]([SiH3])[SiH3] >> O[Si](O)([SiH3])[SiH3] + [H][H]", "free_energy_at_25_C_kJ_per_mol": {"ωB97M-V": -73.5, "PBE0-D3(BJ)": -64.8, "r²SCAN-D4": -76.7, "LC-ωPBE-D3(BJ)": -69.2, "CCSD(T)": -71.4, "ωB97M-V in C-PCM": -81.1}, "energy_without_thermal_terms_by_ωB97M-V_kJ_per_mol": -62.2}, "starts_in_the_search": 10055, "doubts": ["Some of these results are doubtful; see the notes after them."], "series": ["Si–H, with OH or SiH₃ on the centre, in which what changes is the number of SiH₃ groups on the centre", "M(OH)–H with two M′H₃ groups, in which what changes is the elements M and M′", "Si(SiH₃)(OH)R–H, in which what changes is the group R on the centre", "Si(SiH₃)₂(OH)–H with each etchant"], "structures_ang": {"the separate cluster": ["O -0.884 -1.201 -1.616", "Si -0.354 0.138 -0.758", "Si -1.498 0.364 1.288", "Si 1.972 0.069 -0.392", "H -0.777 -2.074 -1.207", "H -0.682 1.289 -1.640", "H -1.045 1.600 1.982", "H -2.969 0.446 1.080", "H -1.213 -0.800 2.169", "H 2.719 -0.046 -1.674", "H 2.406 1.311 0.303", "H 2.326 -1.096 0.463"], "the reactants' complex": ["O 0.492 0.178 -0.213", "Si 1.221 0.539 -1.616", "Si 0.370 2.522 -2.574", "Si 0.975 -1.184 -3.212", "H 2.698 0.751 -1.456", "O -2.379 -0.340 2.384", "N -1.125 -1.864 0.318", "O 1.749 -0.166 2.068", "O -0.128 -0.822 3.927", "O -1.456 1.701 0.732", "H -0.616 -2.686 0.656", "H 0.508 3.692 -1.660", "H -1.078 2.390 -2.903", "H 1.083 2.858 -3.840", "H 1.561 -2.472 -2.738", "H 1.639 -0.838 -4.501", "H -0.464 -1.442 -3.505", "H -2.117 0.463 1.873", "H -1.631 -0.479 3.012", "H -1.714 -1.472 1.086", "H -1.718 -2.141 -0.471", "H -0.438 -1.090 0.023", "H 1.305 -0.041 1.172", "H 2.400 -0.871 1.934", "H 0.015 -0.236 4.685", "H 0.585 -0.583 3.277", "H -0.685 1.173 0.364", "H -1.053 2.459 1.180"], "saddle 1": ["O 0.725 1.496 1.997", "Si 0.626 0.875 0.373", "Si 2.463 1.805 -0.745", "Si -1.457 1.645 -0.385", "H 0.737 -0.547 0.758", "O 2.602 -1.952 -1.973", "N -1.193 -2.083 -1.182", "O -2.076 -1.842 1.671", "O -1.202 0.151 3.394", "O 0.497 -0.298 -1.664", "H 0.665 2.458 2.098", "H 3.543 0.800 -0.953", "H 2.072 2.330 -2.082", "H 3.064 2.939 0.016", "H -2.038 2.672 0.529", "H -1.326 2.276 -1.728", "H -2.459 0.552 -0.506", "H 3.379 -1.475 -1.647", "H 1.851 -1.306 -1.871", "H -0.363 -1.182 -1.469", "H -0.785 -3.013 -1.314", "H -1.496 -1.998 -0.198", "H -3.042 -1.772 1.693", "H -1.760 -1.125 2.273", "H -0.473 0.675 2.977", "H -0.811 -0.240 4.189", "H 0.280 0.184 -2.475", "H -2.025 -2.022 -1.776"], "intermediate 1": ["O 0.803 1.381 1.796", "Si 0.651 0.764 0.076", "Si 2.535 1.943 -0.703", "Si -1.472 1.718 -0.318", "H 0.797 -0.606 0.636", "O 2.531 -1.877 -2.041", "N -1.271 -2.170 -1.109", "O -2.054 -1.928 1.596", "O -1.110 0.115 3.158", "O 0.493 -0.155 -1.595", "H 0.723 2.341 1.896", "H 3.788 1.158 -0.490", "H 2.475 2.242 -2.164", "H 2.739 3.246 -0.002", "H -1.877 2.771 0.659", "H -1.541 2.341 -1.674", "H -2.548 0.682 -0.295", "H 3.080 -1.821 -1.245", "H 1.793 -1.230 -1.882", "H -0.604 -1.388 -1.382", "H -0.810 -3.076 -1.236", "H -1.557 -2.062 -0.106", "H -3.018 -1.856 1.667", "H -1.701 -1.183 2.147", "H -0.363 0.611 2.711", "H -0.735 -0.226 3.983", "H 0.355 0.403 -2.376", "H -2.104 -2.139 -1.704"], "held point 1": ["O 3.221 -1.128 0.021", "Si 1.739 -0.415 -0.299", "Si 1.920 1.892 0.182", "Si 1.114 -0.828 -2.541", "H -0.762 1.183 -0.841", "O 0.762 -1.223 0.766", "N -1.753 1.251 1.463", "O -2.643 -0.185 -1.526", "O -1.695 -2.051 0.200", "O 0.142 -0.076 3.169", "H 4.017 -0.667 -0.285", "H 1.755 2.717 -1.043", "H 0.968 2.362 1.221", "H 3.292 2.182 0.706", "H -0.175 -1.559 -2.654", "H 1.008 0.440 -3.310", "H 2.154 -1.664 -3.212", "H -0.155 -1.522 0.494", "H -1.123 0.793 2.155", "H -1.302 1.230 0.464", "H -2.650 0.757 1.438", "H -1.918 2.223 1.742", "H -2.517 -0.439 -2.453", "H -1.846 0.422 -1.311", "H -2.097 -1.445 -0.479", "H -1.682 -2.927 -0.215", "H -0.221 -0.743 3.771", "H 0.447 -0.581 2.377"], "intermediate 2": ["O -0.931 -0.473 0.948", "Si -0.266 1.047 0.869", "Si 0.465 1.529 3.049", "Si -1.879 2.536 0.003", "H 0.248 -1.582 -2.676", "O 0.619 0.860 -2.710", "N 1.898 -1.723 -0.666", "O 0.492 -2.724 1.640", "O -1.786 -1.531 -1.306", "O 1.077 1.077 -0.104", "H -1.310 -0.857 0.097", "H 1.089 2.878 3.109", "H -0.677 1.500 4.001", "H 1.471 0.524 3.490", "H -2.308 2.106 -1.357", "H -1.335 3.917 -0.099", "H -3.084 2.576 0.876", "H -0.216 1.277 -2.975", "H 0.435 -0.138 -2.752", "H 1.488 -2.247 0.136", "H 1.998 -0.736 -0.382", "H 1.235 -1.747 -1.504", "H 0.984 -2.604 2.466", "H -0.053 -1.907 1.545", "H -0.960 -1.554 -1.902", "H -2.419 -0.968 -1.780", "H 2.809 -2.116 -0.922", "H 0.916 1.076 -1.094"], "saddle 2": ["O -0.881 -0.470 0.959", "Si -0.254 1.067 0.890", "Si 0.421 1.568 3.083", "Si -1.900 2.503 -0.003", "H 0.354 -1.647 -2.571", "O 0.668 0.886 -2.691", "N 1.873 -1.813 -0.783", "O 0.494 -2.716 1.780", "O -1.824 -1.491 -1.301", "O 1.104 1.147 -0.054", "H -1.287 -0.844 0.122", "H 1.021 2.927 3.152", "H -0.742 1.523 4.009", "H 1.433 0.581 3.551", "H -2.278 2.070 -1.377", "H -1.403 3.904 -0.081", "H -3.129 2.495 0.837", "H -0.172 1.292 -2.954", "H 0.502 -0.094 -2.733", "H 1.475 -2.311 0.027", "H 2.084 -0.854 -0.486", "H 1.051 -1.750 -1.745", "H 1.075 -2.493 2.523", "H -0.006 -1.888 1.592", "H -0.996 -1.563 -1.853", "H -2.388 -0.865 -1.781", "H 2.738 -2.275 -1.074", "H 0.968 1.112 -1.041"], "the products' complex": ["O 1.106 1.354 0.189", "Si 1.374 -0.298 0.242", "Si 3.641 -0.455 0.901", "Si 1.169 -1.157 -1.962", "H -0.045 2.126 -2.507", "O 0.383 -1.065 1.250", "N -1.265 0.502 2.612", "O -2.710 -0.009 -1.234", "O -1.817 -2.088 0.262", "O -1.575 1.994 0.180", "H 0.166 1.647 0.104", "H 4.555 0.308 0.001", "H 3.853 0.063 2.284", "H 4.106 -1.872 0.889", "H -0.168 -0.901 -2.572", "H 2.182 -0.563 -2.883", "H 1.380 -2.634 -1.992", "H -0.938 -1.749 0.628", "H -0.563 -0.171 2.135", "H -0.830 0.976 3.409", "H -1.545 1.201 1.898", "H -2.091 -0.009 2.938", "H -2.265 -0.068 -2.093", "H -0.168 2.380 -3.214", "H -2.392 -0.807 -0.731", "H -1.600 -2.884 -0.245", "H -1.909 2.859 -0.100", "H -2.035 1.319 -0.388"], "saddle 3": ["O -0.145 1.516 -0.240", "Si 0.876 0.382 -0.974", "Si 0.624 -1.889 -0.468", "Si 3.086 1.125 -1.201", "H 1.672 0.191 0.879", "O -2.751 0.562 -0.075", "N 0.550 -0.083 2.917", "O 0.146 0.425 -2.526", "O -2.380 -0.730 -2.539", "O -2.310 -0.694 2.326", "H 0.955 -0.872 3.427", "H 1.972 -2.449 -0.171", "H -0.223 -2.090 0.737", "H 0.032 -2.712 -1.563", "H 3.340 2.305 -0.328", "H 4.016 0.040 -0.785", "H 3.463 1.523 -2.591", "H -1.874 1.007 -0.114", "H -2.768 0.038 -0.908", "H 1.190 0.076 1.773", "H -0.454 -0.269 2.750", "H 0.644 0.757 3.494", "H 0.120 1.805 0.645", "H 0.104 1.289 -2.964", "H -1.492 -0.312 -2.642", "H -2.921 -0.349 -3.247", "H -2.950 -0.306 2.942", "H -2.521 -0.284 1.450"]}, "notes_on_the_results": {"doubts": ["The highest point of the climb is held point 1, and no saddle, so the barrier is only a rough one."]}, "run_times": ["search by a learned potential (OrbMol-v2) plus a model of solvation (28 atoms): 919 s on 32 vCPUs (AMD EPYC).", "convergence of saddles, with the descents to their ends, by B3LYP-D4 in C-PCM water, in PySCF, 4 runs (28 atoms): 366 to 690 s each on 8 vCPUs (AMD EPYC).", "relaxation of the lowest candidates by B3LYP-D4 in C-PCM water, in PySCF, 4 runs (28 atoms): 341 to 697 s each on 8 vCPUs (AMD EPYC).", "vibrations by B3LYP-D4 in C-PCM water, in PySCF, 8 runs (28 atoms): 746 to 1,034 s each on 16 vCPUs (AMD EPYC, Intel Xeon).", "search by a learned potential (OrbMol-v2) plus a model of solvation, 3 runs (12 to 16 atoms): 17 to 433 s each on 16 vCPUs (AMD EPYC).", "relaxation of the lowest candidates by B3LYP-D4 in C-PCM water, in PySCF, 5 runs (2 to 16 atoms): 12 to 155 s each on 4 vCPUs (AMD EPYC).", "vibrations by B3LYP-D4 in C-PCM water, in PySCF, 5 runs (2 to 16 atoms): 4 to 368 s each on 4 vCPUs (AMD EPYC).", "search by a learned potential (OrbMol-v2) plus a model of solvation, 2 runs (2 to 3 atoms): 10 to 13 s each on 4 vCPUs (AMD EPYC).", "def2-TZVPD single points in PySCF, in four functionals in SMD water, and in ωB97M-V also in C-PCM and a vacuum, 13 runs (2 to 28 atoms): 5 to 1,105 s each on 4 vCPUs (AMD EPYC)."]}